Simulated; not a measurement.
{"material": "amorphous Ca₀.₆Al₀.₄O₁.₂ on monolayer MoTe₂", "family": "amorphous insulators on monolayer channels", "design": {"channel": "MoTe2", "host": "Ca", "guest": "Al", "share": 0.4, "nitrogen": 0}, "what": "one periodic stack of amorphous Ca₀.₆Al₀.₄O₁.₂ and monolayer MoTe₂, with two interfaces", "formula": "Al30Ca45Mo12H8O94Te24", "method": "A stack is periodic, with one perfect trigonal prismatic sheet of 12 formula units between the two faces of a film of the insulator. The film was melted and quenched alone by the learned potential PET-MAD, with every mass set to 25 u, and four hydrogens on each face, which extra anions balance (two H₂O in an oxide). Restraints kept it within 21 Å, the anions apart, and each hydrogen on an anion near its face. That potential, with D3's dispersion, laid the sheet on the film and set the stack's height. Then r²SCAN+rVV10 relaxed its atoms for up to about eight steps at Γ, and r²SCAN at one other k-point lined up the sheet and the film's middle by the potentials at their atoms. The insulator's edges are medians over 6 cells of the glass alone, which PET-MAD quenched and r²SCAN relaxed. They are from PBE0 with 1/ε∞ of exact exchange, in one snapshot of PET-MAD's zero-point and 300 K vibrations. The sheet is cut from the 2H crystal, as r²SCAN+rVV10 relaxes that. Its edges are the free sheet's in HSE06, each moved as spin–orbit coupling moves r²SCAN's. The code is our DFT code, but for the crystal, the spin–orbit shifts and the glass's ε∞, which are VASP's.", "check_against_measurements": {"summary": "This method failed its check, against 20 barriers for holes by photoemission on MoS₂ and WS₂ of one or more layers. A change of insulator was 1.31 eV off (root mean square), where 0.5 was allowed and predicting no change gives 1.28. The values were 1.0 eV off, and the worst, one each of TiO₂ and ZnO, 2.5 eV. Three changes of channel on silica were 0.95 eV off, against 0.57. Six conduction edges by internal photoemission were from 0.4 eV too low to 1.4 eV too high. These figures are from before hydrogen was tethered to the anions in the melt. The channel's gap, which the barrier for electrons subtracts, is unchecked, as are the density, the permittivity and the bonds.", "properties": {}}, "caveats": ["The barriers rest on the dipoles of the film's faces, which the potential and the assumed amount of hydrogen set, and the standard errors leave that out. The potential feels no long-range field, and nothing keeps a film unpolarised. So a stack's barriers are for the film's middle, between faces whose own can differ by 2 eV. An insulator that is grown on a sheet may meet it quite differently, and its screening of the sheet's gap isn't included.", "A stack has a gap if r²SCAN gives it over 0.3 eV at its one k-point. The others are averaged in, and the mean is unsound if they are the majority.", "By our own rule, a cell is partly crystallised if its cations' strongest Bragg peak is over half a perfect crystal's. Glassy ones have 0.15 to 0.4 of it, and some lie between.", "The hybrid's gaps of these glasses can miss those of real films by about 2 eV either way. Silica's is 9.9 eV against a measured 8.9 (Afanas'ev and Stesmans, 2000).", "The quick quench leaves defects in some films, such as molecules of water, or silicon with under four anions."], "this_stack": {"electron_barrier_ev": 2.641, "hole_barrier_ev": 1.981, "r2scan_gap_at_one_k_point_ev": 1.456}, "mean_of_all_stacks": {"electron_barrier_ev": 2.699, "hole_barrier_ev": 1.922, "percent_with_a_gap": 100.0}, "partly_crystallised": false, "strongest_bragg_peak_of_the_cations": 0.114, "closest_pair_across_without_hydrogen": {"atoms": "Te–O", "angstrom": 2.91}, "hydrogens_on_no_anion": 0, "oxygens_with_two_or_more_hydrogens": 0, "quench_ps": 15.0, "structure_from_learned_potential": {"lattice_angstrom": [[12.271, 0.0, 0.0], [-6.135, 10.627, 0.0], [0.0, 0.0, 27.098]], "sites_fractional": [["Mo", 0.1521, 0.6618, 0.0608], ["Te", 0.8192, 0.3272, 0.9945], ["Te", 0.8183, 0.3305, 0.1245], ["Mo", 0.3155, 0.9931, 0.0599], ["Te", 0.9874, 0.663, 0.9932], ["Te", 0.9845, 0.6637, 0.1257], ["Mo", 0.1502, 0.1594, 0.0604], ["Te", 0.8177, 0.8294, 0.9941], ["Te", 0.8192, 0.8299, 0.1262], ["Mo", 0.3162, 0.4933, 0.062], ["Te", 0.9851, 0.1617, 0.9937], ["Te", 0.9839, 0.16, 0.1269], ["Mo", 0.4844, 0.8297, 0.0605], ["Te", 0.1524, 0.495, 0.9949], ["Te", 0.1504, 0.4945, 0.128], ["Mo", 0.486, 0.3298, 0.0598], ["Te", 0.151, 0.9946, 0.9932], ["Te", 0.1495, 0.9934, 0.1268], ["Mo", 0.6525, 0.6613, 0.06], ["Te", 0.3166, 0.3283, 0.9951], ["Te", 0.3178, 0.3259, 0.127], ["Mo", 0.8181, 0.9967, 0.0599], ["Te", 0.4819, 0.6595, 0.9962], ["Te", 0.487, 0.6627, 0.1258], ["Mo", 0.6509, 0.1621, 0.0603], ["Te", 0.3186, 0.8275, 0.9937], ["Te", 0.3179, 0.8287, 0.1272], ["Mo", 0.8188, 0.4973, 0.059], ["Te", 0.4836, 0.1607, 0.9939], ["Te", 0.4826, 0.161, 0.1251], ["Mo", 0.9855, 0.8296, 0.0597], ["Te", 0.6516, 0.4955, 0.9928], ["Te", 0.6531, 0.4959, 0.1263], ["Mo", 0.9864, 0.3279, 0.0606], ["Te", 0.6505, 0.9967, 0.9944], ["Te", 0.6517, 0.9951, 0.126], ["O", 0.4747, 0.8067, 0.7044], ["O", 0.2518, 0.1634, 0.4179], ["O", 0.6339, 0.1892, 0.3517], ["O", 0.5297, 0.3359, 0.7271], ["O", 0.5299, 0.1526, 0.6703], ["O", 0.7079, 0.9367, 0.8054], ["Al", 0.4425, 0.4646, 0.4801], ["Ca", 0.8707, 0.0983, 0.4918], ["Al", 0.9747, 0.8329, 0.8002], ["O", 0.3877, 0.3062, 0.499], ["Al", 0.1808, 0.864, 0.3503], ["Ca", 0.3315, 0.7771, 0.2926], ["Al", 0.106, 0.392, 0.7135], ["Al", 0.4236, 0.1891, 0.7015], ["O", 0.3123, 0.071, 0.7378], ["Al", 0.8865, 0.5165, 0.3717], ["O", 0.6909, 0.4661, 0.2639], ["Ca", 0.8827, 0.8139, 0.3795], ["O", 0.435, 0.678, 0.2514], ["O", 0.5132, 0.9136, 0.4676], ["O", 0.0593, 0.1181, 0.5001], ["Al", 0.362, 0.5349, 0.2888], ["O", 0.3547, 0.5015, 0.5224], ["O", 0.9852, 0.857, 0.2326], ["O", 0.5244, 0.3448, 0.8342], ["O", 0.3253, 0.0679, 0.6107], ["O", 0.3255, 0.0328, 0.4857], ["Al", 0.6403, 0.9103, 0.437], ["O", 0.9593, 0.5455, 0.4318], ["Al", 0.1657, 0.2259, 0.2718], ["O", 0.4476, 0.7187, 0.7997], ["Al", 0.0501, 0.0686, 0.5599], ["O", 0.2311, 0.7297, 0.7348], ["O", 0.5218, 0.5442, 0.7665], ["Ca", 0.9086, 0.6496, 0.2608], ["O", 0.9407, 0.0086, 0.8542], ["O", 0.9046, 0.748, 0.8584], ["Ca", 0.0402, 0.5827, 0.7616], ["O", 0.1308, 0.7418, 0.502], ["Al", 0.4684, 0.5933, 0.82], ["Ca", 0.4261, 0.6406, 0.4012], ["Ca", 0.2579, 0.9067, 0.559], ["Ca", 0.4841, 0.3302, 0.252], ["O", 0.9753, 0.2769, 0.6792], ["O", 0.1451, 0.2158, 0.3381], ["O", 0.8084, 0.9653, 0.2506], ["O", 0.9077, 0.5302, 0.6989], ["Ca", 0.7213, 0.5365, 0.8645], ["O", 0.5921, 0.6247, 0.8613], ["O", 0.9436, 0.1057, 0.7517], ["Ca", 0.103, 0.9742, 0.4698], ["O", 0.2221, 0.3514, 0.7324], ["O", 0.7329, 0.4944, 0.7826], ["O", 0.2254, 0.0227, 0.3377], ["Ca", 0.6663, 0.5522, 0.3298], ["Ca", 0.7289, 0.3486, 0.6993], ["Ca", 0.1115, 0.4939, 0.3959], ["O", 0.5601, 0.2551, 0.5688], ["Al", 0.8659, 0.9903, 0.7954], ["Ca", 0.0598, 0.4266, 0.2757], ["O", 0.3044, 0.3805, 0.267], ["O", 0.5324, 0.1747, 0.2498], ["Al", 0.8564, 0.1585, 0.7176], ["Ca", 0.9815, 0.7286, 0.5655], ["Al", 0.4234, 0.5924, 0.5761], ["Ca", 0.1858, 0.3026, 0.4726], ["Ca", 0.6274, 0.7757, 0.7404], ["O", 0.5369, 0.1058, 0.8611], ["O", 0.6009, 0.5664, 0.4758], ["Ca", 0.5782, 0.02, 0.7141], ["O", 0.7703, 0.7541, 0.3013], ["Ca", 0.7475, 0.8248, 0.873], ["Ca", 0.1553, 0.3629, 0.6099], ["O", 0.087, 0.9999, 0.67], ["Al", 0.7051, 0.3954, 0.5848], ["O", 0.0196, 0.3127, 0.4415], ["Ca", 0.9171, 0.3819, 0.5026], ["O", 0.8247, 0.1507, 0.3167], ["Al", 0.0238, 0.703, 0.4528], ["O", 0.2058, 0.1164, 0.249], ["Ca", 0.1605, 0.8606, 0.7009], ["Ca", 0.1485, 0.1313, 0.739], ["O", 0.3712, 0.4753, 0.6205], ["O", 0.3706, 0.7019, 0.5751], ["O", 0.6936, 0.7004, 0.6781], ["O", 0.1633, 0.5069, 0.6685], ["O", 0.1809, 0.1927, 0.5913], ["O", 0.0312, 0.2316, 0.2525], ["O", 0.9973, 0.0125, 0.4066], ["Al", 0.1222, 0.9583, 0.2719], ["Ca", 0.4358, 0.0698, 0.3204], ["O", 0.7244, 0.438, 0.3877], ["O", 0.7859, 0.3428, 0.6224], ["O", 0.7568, 0.0356, 0.6764], ["Ca", 0.5571, 0.8678, 0.548], ["Al", 0.1075, 0.0808, 0.8501], ["O", 0.7538, 0.2057, 0.7467], ["O", 0.0814, 0.943, 0.5556], ["Al", 0.6789, 0.0746, 0.3485], ["O", 0.621, 0.7994, 0.392], ["Al", 0.3822, 0.7854, 0.7581], ["Al", 0.5699, 0.431, 0.7793], ["Ca", 0.5471, 0.9252, 0.8452], ["Ca", 0.7383, 0.5065, 0.4676], ["Ca", 0.3164, 0.85, 0.4422], ["Al", 0.8844, 0.8857, 0.2695], ["Al", 0.6798, 0.6447, 0.6174], ["O", 0.5874, 0.6847, 0.577], ["Ca", 0.744, 0.747, 0.5144], ["Ca", 0.9956, 0.5103, 0.6308], ["O", 0.3225, 0.8686, 0.3599], ["O", 0.8156, 0.487, 0.5388], ["Ca", 0.8182, 0.1761, 0.6062], ["Ca", 0.4155, 0.4424, 0.6954], ["O", 0.0865, 0.4217, 0.7763], ["Ca", 0.3491, 0.3413, 0.3619], ["O", 0.8136, 0.418, 0.8724], ["O", 0.241, 0.1105, 0.8836], ["Al", 0.5933, 0.2894, 0.381], ["O", 0.7717, 0.1888, 0.5245], ["Ca", 0.2175, 0.6042, 0.5179], ["Ca", 0.6226, 0.8083, 0.3067], ["Ca", 0.4147, 0.326, 0.5829], ["O", 0.264, 0.645, 0.4378], ["Ca", 0.3527, 0.3162, 0.8729], ["O", 0.846, 0.8398, 0.7745], ["O", 0.6369, 0.4826, 0.6126], ["O", 0.1566, 0.8277, 0.2855], ["Ca", 0.9479, 0.1645, 0.3807], ["Ca", 0.5711, 0.1187, 0.5003], ["O", 0.9471, 0.4384, 0.3379], ["Ca", 0.3364, 0.04, 0.8172], ["Al", 0.8676, 0.1252, 0.2581], ["Al", 0.4881, 0.1197, 0.6072], ["O", 0.8975, 0.727, 0.4692], ["O", 0.827, 0.7509, 0.5927], ["O", 0.7935, 0.1917, 0.222], ["O", 0.8953, 0.6483, 0.3445], ["O", 0.5279, 0.2377, 0.4391], ["O", 0.3554, 0.4464, 0.4265], ["O", 0.4364, 0.9373, 0.7827], ["Ca", 0.6896, 0.277, 0.8177], ["O", 0.9417, 0.486, 0.2355], ["Al", 0.1932, 0.3723, 0.7971], ["O", 0.1018, 0.8208, 0.4069], ["O", 0.5846, 0.8314, 0.9087], ["O", 0.5545, 0.9503, 0.3148], ["O", 0.2457, 0.5615, 0.3161], ["O", 0.163, 0.2272, 0.8206], ["O", 0.4924, 0.297, 0.3365], ["O", 0.007, 0.9634, 0.3147], ["O", 0.7359, 0.0575, 0.4073], ["O", 0.0096, 0.7484, 0.7593], ["Ca", 0.8206, 0.6438, 0.7229], ["O", 0.1115, 0.9789, 0.8041], ["O", 0.4804, 0.5618, 0.33], ["Ca", 0.8687, 0.9241, 0.6475], ["O", 0.0645, 0.4348, 0.5593], ["O", 0.3209, 0.4671, 0.8353], ["O", 0.4968, 0.0014, 0.5758], ["Al", 0.3717, 0.1818, 0.4602], ["O", 0.7169, 0.8998, 0.4905], ["O", 0.1389, 0.7463, 0.6212], ["Ca", 0.7488, 0.3185, 0.2773], ["Al", 0.2145, 0.1048, 0.6338], ["Al", 0.1302, 0.0778, 0.367], ["O", 0.3316, 0.238, 0.6678], ["Ca", 0.2968, 0.7083, 0.6534], ["O", 0.9099, 0.056, 0.5826], ["H", 0.7171, 0.1286, 0.2067], ["H", 0.5243, 0.1326, 0.219], ["H", 0.4573, 0.6789, 0.2171], ["H", 0.9239, 0.4649, 0.2012], ["H", 0.9628, 0.765, 0.8851], ["H", 0.8562, 0.403, 0.8989], ["H", 0.5348, 0.7412, 0.9046], ["H", 0.5349, 0.1382, 0.8932]]}, "structure_after_r2scan": {"lattice_angstrom": [[12.271, 0.0, 0.0], [-6.135, 10.627, 0.0], [0.0, 0.0, 27.098]], "sites_fractional": [["Mo", 0.0817, 0.6351, 0.0602], ["Te", 0.7465, 0.3023, 0.9947], ["Te", 0.7493, 0.307, 0.1267], ["Mo", 0.2438, 0.9706, 0.0592], ["Te", 0.9159, 0.6393, 0.9949], ["Te", 0.9152, 0.6377, 0.1267], ["Mo", 0.0823, 0.1343, 0.0581], ["Te", 0.7531, 0.8057, 0.9954], ["Te", 0.7488, 0.8043, 0.1268], ["Mo", 0.2469, 0.4701, 0.0598], ["Te", 0.9133, 0.1366, 0.993], ["Te", 0.9172, 0.1358, 0.1253], ["Mo", 0.4168, 0.8071, 0.0597], ["Te", 0.0806, 0.4696, 0.9932], ["Te", 0.0825, 0.4688, 0.1265], ["Mo", 0.4154, 0.3059, 0.0587], ["Te", 0.0808, 0.9692, 0.991], ["Te", 0.0826, 0.9736, 0.128], ["Mo", 0.5831, 0.6364, 0.0592], ["Te", 0.2474, 0.3053, 0.9929], ["Te", 0.247, 0.302, 0.1254], ["Mo", 0.7466, 0.971, 0.0599], ["Te", 0.4147, 0.6378, 0.9939], ["Te", 0.4164, 0.6379, 0.1245], ["Mo", 0.5812, 0.138, 0.0615], ["Te", 0.2476, 0.8037, 0.9937], ["Te", 0.2477, 0.8046, 0.126], ["Mo", 0.7466, 0.4709, 0.06], ["Te", 0.4147, 0.1364, 0.9935], ["Te", 0.4109, 0.1379, 0.1253], ["Mo", 0.9196, 0.8077, 0.0616], ["Te", 0.5829, 0.4714, 0.9923], ["Te", 0.5803, 0.4701, 0.1263], ["Mo", 0.9154, 0.3038, 0.0603], ["Te", 0.5818, 0.9747, 0.9938], ["Te", 0.5819, 0.9713, 0.1273], ["O", 0.4976, 0.8157, 0.7022], ["O", 0.2673, 0.1482, 0.4115], ["O", 0.6655, 0.2118, 0.3419], ["O", 0.5453, 0.3321, 0.7323], ["O", 0.5492, 0.1558, 0.6716], ["O", 0.724, 0.9455, 0.8017], ["Al", 0.4582, 0.454, 0.478], ["Ca", 0.8894, 0.1117, 0.4939], ["Al", 0.0033, 0.848, 0.8051], ["O", 0.4402, 0.3065, 0.4913], ["Al", 0.1846, 0.8537, 0.3452], ["Ca", 0.2429, 0.7008, 0.2814], ["Al", 0.1272, 0.4029, 0.7136], ["Al", 0.4413, 0.1913, 0.7019], ["O", 0.3234, 0.0726, 0.7366], ["Al", 0.8864, 0.5213, 0.3758], ["O", 0.6959, 0.4699, 0.2632], ["Ca", 0.8657, 0.8188, 0.379], ["O", 0.4094, 0.6652, 0.2544], ["O", 0.5296, 0.9167, 0.4627], ["O", 0.0872, 0.1428, 0.4975], ["Al", 0.3553, 0.5231, 0.2921], ["O", 0.3861, 0.4781, 0.5302], ["O", 0.9776, 0.8512, 0.2296], ["O", 0.5415, 0.3582, 0.839], ["O", 0.3367, 0.0584, 0.6166], ["O", 0.3383, 0.0288, 0.4848], ["Al", 0.6653, 0.9253, 0.4346], ["O", 0.9672, 0.5542, 0.4346], ["Al", 0.1758, 0.2198, 0.2679], ["O", 0.4664, 0.7264, 0.7977], ["Al", 0.0767, 0.0874, 0.557], ["O", 0.2534, 0.7403, 0.7308], ["O", 0.5422, 0.5505, 0.7666], ["Ca", 0.9068, 0.6511, 0.2655], ["O", 0.9538, 0.0258, 0.8551], ["O", 0.9238, 0.7586, 0.8615], ["Ca", 0.067, 0.5979, 0.762], ["O", 0.1422, 0.7522, 0.5009], ["Al", 0.4887, 0.6026, 0.8195], ["Ca", 0.4589, 0.6446, 0.4122], ["Ca", 0.2725, 0.9174, 0.5563], ["Ca", 0.4866, 0.3254, 0.2551], ["O", 0.9975, 0.2871, 0.6789], ["O", 0.154, 0.2061, 0.3344], ["O", 0.8062, 0.9631, 0.2512], ["O", 0.9285, 0.5467, 0.7012], ["Ca", 0.7382, 0.5445, 0.867], ["O", 0.6139, 0.639, 0.8604], ["O", 0.9651, 0.1167, 0.752], ["Ca", 0.1202, 0.9864, 0.4672], ["O", 0.2414, 0.3588, 0.7319], ["O", 0.75, 0.4988, 0.7846], ["O", 0.2309, 0.0096, 0.3295], ["Ca", 0.6614, 0.5486, 0.3317], ["Ca", 0.748, 0.3614, 0.7005], ["Ca", 0.1232, 0.5068, 0.3964], ["O", 0.5746, 0.2586, 0.5727], ["Al", 0.8839, 0.0016, 0.7955], ["Ca", 0.0336, 0.3856, 0.2849], ["O", 0.319, 0.3745, 0.2675], ["O", 0.5402, 0.1713, 0.2472], ["Al", 0.8791, 0.1695, 0.7173], ["Ca", 0.9965, 0.7411, 0.5623], ["Al", 0.443, 0.5937, 0.5768], ["Ca", 0.188, 0.3482, 0.4871], ["Ca", 0.6471, 0.7832, 0.7392], ["O", 0.5517, 0.1125, 0.8581], ["O", 0.6076, 0.5822, 0.4678], ["Ca", 0.6043, 0.0292, 0.7145], ["O", 0.7631, 0.7487, 0.299], ["Ca", 0.7682, 0.8362, 0.8731], ["Ca", 0.1741, 0.369, 0.6123], ["O", 0.1051, 0.0119, 0.6702], ["Al", 0.7204, 0.401, 0.5859], ["O", 0.0286, 0.3264, 0.4412], ["Ca", 0.9258, 0.3888, 0.5004], ["O", 0.8712, 0.1776, 0.3173], ["Al", 0.0358, 0.7142, 0.4516], ["O", 0.2063, 0.105, 0.244], ["Ca", 0.1801, 0.8686, 0.6966], ["Ca", 0.1665, 0.1369, 0.7416], ["O", 0.3876, 0.4903, 0.626], ["O", 0.3867, 0.6994, 0.571], ["O", 0.7228, 0.7131, 0.679], ["O", 0.1783, 0.5165, 0.668], ["O", 0.2089, 0.2044, 0.5903], ["O", 0.0427, 0.2226, 0.2453], ["O", 0.0122, 0.0092, 0.4048], ["Al", 0.1173, 0.9489, 0.2689], ["Ca", 0.464, 0.0435, 0.3169], ["O", 0.7271, 0.4348, 0.3948], ["O", 0.8079, 0.3561, 0.6237], ["O", 0.7803, 0.0473, 0.6758], ["Ca", 0.5682, 0.8711, 0.5448], ["Al", 0.1199, 0.0974, 0.8567], ["O", 0.7772, 0.2179, 0.7464], ["O", 0.1005, 0.9574, 0.5538], ["Al", 0.7232, 0.1065, 0.3491], ["O", 0.655, 0.8106, 0.3928], ["Al", 0.4029, 0.793, 0.7551], ["Al", 0.5864, 0.4357, 0.7822], ["Ca", 0.5646, 0.9305, 0.8438], ["Ca", 0.7529, 0.5244, 0.4688], ["Ca", 0.332, 0.8515, 0.4352], ["Al", 0.8796, 0.8798, 0.2681], ["Al", 0.7022, 0.6559, 0.6181], ["O", 0.6064, 0.6923, 0.5778], ["Ca", 0.7564, 0.7573, 0.5135], ["Ca", 0.0127, 0.5243, 0.6336], ["O", 0.3174, 0.8356, 0.3458], ["O", 0.827, 0.4925, 0.5387], ["Ca", 0.8375, 0.1876, 0.6062], ["Ca", 0.437, 0.4457, 0.6961], ["O", 0.1096, 0.4341, 0.7763], ["Ca", 0.3481, 0.336, 0.3655], ["O", 0.8316, 0.426, 0.8744], ["O", 0.2293, 0.1389, 0.9036], ["Al", 0.6052, 0.2886, 0.3769], ["O", 0.7843, 0.1966, 0.5256], ["Ca", 0.2218, 0.6256, 0.5213], ["Ca", 0.6145, 0.8056, 0.3075], ["Ca", 0.4342, 0.3382, 0.5791], ["O", 0.2831, 0.6466, 0.4425], ["Ca", 0.3671, 0.3307, 0.8776], ["O", 0.8748, 0.8542, 0.7781], ["O", 0.6554, 0.4921, 0.6132], ["O", 0.1266, 0.801, 0.2841], ["Ca", 0.9808, 0.172, 0.3853], ["Ca", 0.5825, 0.1203, 0.499], ["O", 0.9535, 0.4549, 0.3404], ["Ca", 0.3554, 0.0381, 0.8129], ["Al", 0.8807, 0.1233, 0.2572], ["Al", 0.5018, 0.1197, 0.6088], ["O", 0.9131, 0.7407, 0.4709], ["O", 0.8451, 0.7644, 0.5909], ["O", 0.8008, 0.1896, 0.2237], ["O", 0.8834, 0.6501, 0.3513], ["O", 0.5296, 0.1935, 0.427], ["O", 0.353, 0.4389, 0.4316], ["O", 0.456, 0.9437, 0.7805], ["Ca", 0.7126, 0.2887, 0.8176], ["O", 0.9752, 0.5062, 0.2406], ["Al", 0.215, 0.3821, 0.7969], ["O", 0.1258, 0.8233, 0.4054], ["O", 0.6025, 0.8413, 0.909], ["O", 0.6008, 0.9756, 0.3211], ["O", 0.2213, 0.5213, 0.317], ["O", 0.1868, 0.237, 0.8206], ["O", 0.5086, 0.3184, 0.3379], ["O", 0.006, 0.9561, 0.3127], ["O", 0.7668, 0.0773, 0.4086], ["O", 0.0406, 0.7676, 0.7627], ["Ca", 0.8437, 0.66, 0.7288], ["O", 0.1397, 0.9923, 0.8161], ["O", 0.4765, 0.5678, 0.3347], ["Ca", 0.8925, 0.9381, 0.6449], ["O", 0.0926, 0.4282, 0.5503], ["O", 0.341, 0.4783, 0.8356], ["O", 0.5078, 0.0026, 0.5746], ["Al", 0.3882, 0.171, 0.4531], ["O", 0.7353, 0.914, 0.4907], ["O", 0.1534, 0.7439, 0.6163], ["Ca", 0.7559, 0.3296, 0.2701], ["Al", 0.2354, 0.1138, 0.6343], ["Al", 0.1404, 0.0666, 0.3624], ["O", 0.3574, 0.2468, 0.6666], ["Ca", 0.3201, 0.7138, 0.6507], ["O", 0.9384, 0.0772, 0.5813], ["H", 0.7145, 0.1249, 0.218], ["H", 0.5168, 0.1346, 0.2148], ["H", 0.4296, 0.6656, 0.2199], ["H", 0.9784, 0.5012, 0.2051], ["H", 0.9788, 0.769, 0.8887], ["H", 0.8811, 0.4152, 0.8993], ["H", 0.5561, 0.7503, 0.9078], ["H", 0.5507, 0.1477, 0.8898]]}, "definitions": "The barrier for holes is the channel's valence edge less the insulator's, and that for electrons is the insulator's conduction edge less the channel's. By our own rule, the glass's valence edge passes over one filled level for every 20 anions, which in oxides usually puts it 0.2 to 0.7 eV under the highest, and with nitrogen can put it further. Its conduction edge passes over up to as many empty levels that are spread over fewer than ten atoms.", "run_times": ["r²SCAN and HSE06 on the channel in our DFT code, 2 runs (3 to 12 atoms): 17 to 235 s each on 16 vCPUs (AMD EPYC, Intel Xeon).", "melt, quench and vibrations of the glass with PET-MAD, 6 runs (121 atoms): 2,445 to 3,901 s each on 4 vCPUs (AMD EPYC).", "r²SCAN relaxation of the glass in our DFT code, 6 runs (121 atoms): 90 to 848 s each on 16 vCPUs (AMD EPYC).", "levels of the glass in our DFT code, once with HSE06 and twice with dielectric-dependent PBE0, 6 runs (121 atoms): 281 to 535 s each on 16 vCPUs (AMD EPYC, Intel Xeon).", "melt and quench of the film with PET-MAD, 16 runs (177 atoms): 2,945 to 3,987 s each on 4 vCPUs (AMD EPYC).", "relaxation of the sheet on the film with PET-MAD and D3, 16 runs (213 atoms): 524 to 851 s each on 4 vCPUs (AMD EPYC, Intel Xeon).", "r²SCAN+rVV10 relaxation of the stack in our DFT code, 15 runs (213 atoms): 108 to 261 s each on 16 vCPUs (AMD EPYC, Intel Xeon).", "r²SCAN+rVV10 relaxation of the stack in our DFT code, with no result as it stopped with an error, 2 runs: 230 to 314 s each on 16 vCPUs (AMD EPYC)."]}